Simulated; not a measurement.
{"formula": "Sc6PdTe2", "space_group": "P-62m", "property": "magnetic ground state among collinear orders", "method": {"name": "r²SCAN", "program": "dft", "known_error": "On metals with no moment on V to Ni or in an f shell in our tests, it told rightly whether a magnet has a net moment or is an antiferromagnet in 4 of 7, gave moments to 7 of 18 that have no magnetic order, and made weak magnets' moments several times too large. Its competing phases and elements may have used any of our builds. Put on one zero, their energies agreed within 0.13 meV per atom in nine of ten, but about one magnetic run in fifty ended in another state."}, "notes": ["The moments are spins alone, and a site's is that within a sphere whose radius is about 0.4 of its atom's shortest bond.", "A label such as Sc1 counts that element's sites, in the structure's order.", "The values with spin–orbit coupling rest on a further run, with no atom moved and the spins started along c. All the others leave it out.", "This is the lowest state found from seven collinear starts."], "caution": "Some of these results are doubtful; see the notes after them.", "values": {"magnetic_order": "ferromagnetic", "kind_of_order_is_decided_in_this_method": false, "net_moment_μB_per_formula_unit": 0.4, "magnetisation_T": 0.023, "site_moments_μB": {"Sc1": 0.03, "Sc2": 0.04}, "spin_polarisation_at_fermi_level_percent": -14, "with_spin_orbit": {"net_spin_moment_μB_per_formula_unit": 0.52}, "without_it_on_the_same_k_points": {"net_spin_moment_μB_per_formula_unit": 0.52}}, "structure": {"cell": {"a": 7.817, "c": 3.781}, "sites": [["Sc", "3f", 0.3949, 0, 0], ["Sc", "3g", 0.7531, 0, 0.5], ["Pd", "1a", 0, 0, 0], ["Te", "2d", "1/3", "2/3", 0.5]], "relaxed_in": "r²SCAN", "starting_structure": "a calculated one from the Alexandria database"}, "ground_state": {"method": "r²SCAN", "program": "dft", "energy_above_hull_meV_per_atom": 7}, "notes_on_the_results": {"notes": ["Its moments are too faint for the states to be ranked, so the kind of order isn't decided.", "The polarisation is averaged over about 0.1 eV, and is negative since it favours the minority spin.", "The pairs that Te bridges at over 140° are Sc–Te–Sc at 5.72 Å (142°). DFT often gives a metal weak moments that the real one lacks, so this one's may not be real."]}}